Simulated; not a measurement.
{"material": "amorphous Sb₁₉Ge₁₂Te₃₈Se₃₁", "nominal_atomic_percent": {"Ge": 12.0, "Sb": 19.0, "Se": 31.0, "Te": 38.0}, "how_its_cells_were_made": "A learned potential (a NEP) cooled 6 melts of about 100 atoms (starting temperature 1200 K) at 0.7 K/ps, under 0.3 GPa, and another, PET-MAD, annealed them. VASP, in r²SCAN+rVV10 without spin, then relaxed each glass's atoms and volume at 0 K. The melts were cooled under a load, which was chosen to bring six trial glasses near their measured densities. So fast a quench leaves more disorder than a real glass has, and the composition may really crystallise or unmix.", "cell": "Number 6 of 6. One cell's values scatter about the glass's.", "atoms_in_the_cell": {"Ge": 12, "Sb": 20, "Se": 32, "Te": 39}, "structure": {"method": "A learned potential's quench, last relaxed in r²SCAN+rVV10 by our DFT code.", "cubic_cell_side_angstrom": 15.136, "positions_angstrom": {"Ge": [[13.6, 10.47, 3.73], [14.57, 7.54, 1.73], [14.37, 2.92, 6.13], [11.44, 8.06, 9.39], [14.35, 14.32, 12.15], [7.07, 8.41, 0.17], [2.93, 12.13, 2.21], [14.71, 13.33, 3.54], [9.54, 12.52, 14.01], [8.38, 3.92, 5.69], [8.47, 14.68, 0.92], [1.17, 4.44, 3.18]], "Sb": [[2.16, 0.82, 7.86], [6.27, 9.9, 12.08], [6.7, 2.61, 0.11], [4.66, 5.55, 12.93], [12.1, 11.7, 11.42], [4.11, 13.03, 10.51], [10.95, 7.2, 14.91], [12.35, 14.67, 0.7], [5.62, 10.24, 2.76], [3.56, 2.18, 2.77], [13.43, 1.73, 9.69], [4.2, 12.85, 6.45], [8.23, 6.05, 2.75], [2.68, 9.29, 7.3], [0.95, 6.93, 13.3], [7.31, 0.54, 4.15], [8.56, 9.95, 8.45], [5.92, 1.05, 8.65], [11.21, 8.26, 5.72], [3.63, 5.65, 9.42]], "Se": [[5.87, 5.86, 10.68], [0.54, 1.06, 5.57], [3.06, 9.91, 3.08], [6.08, 9.41, 9.53], [14.28, 11.94, 5.47], [2.48, 4.76, 11.73], [7.52, 7.74, 13.08], [5.28, 6.0, 6.87], [9.48, 14.94, 13.91], [14.49, 4.84, 4.68], [3.85, 0.5, 10.23], [3.27, 4.32, 4.23], [6.88, 3.96, 3.83], [9.15, 7.93, 9.92], [11.29, 10.06, 3.84], [5.16, 12.84, 2.68], [1.4, 6.21, 1.6], [8.76, 12.33, 1.14], [15.03, 3.43, 8.39], [9.49, 0.78, 2.67], [0.44, 0.78, 10.84], [1.91, 13.83, 3.51], [5.76, 10.37, 0.15], [14.97, 8.57, 3.84], [4.15, 0.3, 6.12], [14.12, 11.79, 1.82], [11.69, 11.53, 14.02], [4.24, 3.31, 0.5], [12.06, 14.54, 11.6], [6.18, 0.19, 0.91], [1.1, 2.39, 2.01], [11.61, 9.92, 7.85]], "Te": [[9.27, 8.92, 1.44], [7.67, 5.39, 7.76], [12.53, 5.18, 12.72], [14.91, 11.85, 11.57], [1.42, 6.83, 6.86], [8.42, 8.81, 5.83], [5.68, 13.36, 12.87], [14.67, 9.05, 14.77], [1.85, 12.94, 7.94], [3.19, 14.21, 13.86], [12.43, 6.08, 1.86], [12.66, 8.61, 11.59], [8.43, 11.81, 11.71], [10.82, 13.77, 8.45], [3.07, 8.79, 10.1], [11.72, 2.33, 0.5], [13.62, 2.77, 13.67], [0.33, 7.87, 10.65], [6.2, 13.0, 8.58], [3.42, 8.12, 13.75], [10.69, 4.66, 4.74], [14.4, 8.44, 7.61], [13.19, 14.95, 7.51], [14.88, 15.0, 14.62], [11.82, 2.3, 6.07], [10.56, 4.0, 9.07], [12.6, 5.98, 8.37], [8.53, 1.44, 6.51], [4.09, 3.25, 7.84], [5.1, 8.53, 6.11], [2.21, 11.86, 14.86], [9.14, 5.04, 0.23], [10.0, 4.7, 11.72], [5.64, 2.32, 12.64], [7.65, 1.95, 10.82], [10.42, 12.84, 5.83], [13.34, 0.33, 3.19], [7.79, 12.98, 5.04], [5.7, 6.84, 1.73]]}}, "density": {"method": "The volume that VASP's r²SCAN+rVV10 gave after the learned potential's quench.", "known_error": "It was about 4% under the measured density in 32 chalcogenide glasses and films.", "g_per_cm3": 5.18}, "thermal_conductivity": {"method": "Calculated by the harmonic theory of Allen and Feldman, in r²SCAN+rVV10 without spin, by our plane-wave PAW DFT code. That relaxed the cell's atoms again at its volume, to 0.003 eV/Å, and found its force constants by perturbation theory, at 300 eV and Γ. They were interpolated to 4×4×4 wavevectors. The long-ranged forces of the Born charges are left out in this cell, where the filled and empty levels at that k-point, which may be a defect's, lie within 0.5 eV, and the levels there are smeared by 0.05 eV. A mode's diffusivity sums its couplings to the others by the heat flux, and we gave that sum's delta function a Gaussian's standard deviation of 0.29 meV, which is four spacings of the lower half of the modes. The modes have Bose–Einstein statistics, and the structure is frozen at every temperature. Anharmonicity, the long free paths of sound waves, any electrons' heat and a film's interfaces are left out.", "known_error": "It usually reads low, and it failed its check on changes. For about 35 chalcogenide glasses and films at room temperature, it gave a median of about 0.75 of the measured value, and 0.6 to 1.15 for eight in ten. Most bulk selenides read about 0.7, as did Ge₂Sb₂Te₅, the best-measured film, while one laboratory's films and two Te-rich glasses mostly read high. It followed the changes among bulk Ge–Ga–Se glasses, but among like tellurides it did worse than assuming none. Other temperatures are unchecked, and many such glasses soften or crystallise below 600 K.", "cautions": ["Some of these results are doubtful; see the notes after them."], "at_300_k_w_per_m_k": 0.134, "along_x_y_and_z_at_300_k_w_per_m_k": [0.144, 0.133, 0.124], "by_temperature_w_per_m_k": {"100 K": 0.127, "150 K": 0.131, "200 K": 0.133, "250 K": 0.133, "300 K": 0.134, "400 K": 0.134, "500 K": 0.135, "600 K": 0.135}, "notes_on_the_results": {"cautions": ["In this cell, some interpolated modes away from Γ are imaginary, and are left out."]}}, "run_times": ["r²SCAN+rVV10 relaxation, perturbation theory and Allen–Feldman sums in our DFT code (103 atoms): 3,435 s on 16 vCPUs (AMD EPYC)."]}